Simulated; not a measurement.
{"fragment": "H", "formula": "H", "covered_by": "acac*, 4 in the cell, or 2.3 a nm²", "abbreviations": {"acac": "acetylacetonate, C5H7O2"}, "face": "Mo(110)", "about": "Part of a network of reactions for the thermal atomic layer deposition of Mo on itself. The slab was cut from the crystal at rev-vdW-DF2's lattice (a = 3.149 Å), and is 6.7 Å thick, with its lowest 50% of atoms held. In rev-vdW-DF2's tests of this slab with Cl, CO and an adatom, a finer k-mesh than the energies' moved an energy of adsorption by up to 0.03 eV (1.5%), a wider cell (where the site was the same) by 0.02 eV (0.8%), and more held layers by 0.02 eV (0.9%), where the percentages are of those energies' mean size. ", "method": "Plane-wave PAW DFT in our DFT code. rev-vdW-DF2 made the structures and vibrations, from starts that learned potentials proposed, and r²SCAN+rVV10, optB88-vdW and RPBE are single points on those structures. optB88-vdW is close kin to rev-vdW-DF2, so their agreement shows little. RPBE has no dispersion, so it binds large fragments too weakly, to the slab and to each other. A star marks what is adsorbed. Energies are electronic, with no zero-point energy unless they say so. PET-MAD ran with D3 dispersion. The slab is Mo100, with its lowest 50 atoms held, in a cell of 1.75 nm² by 25 Å, with a dipole correction. Its k-mesh is 2×2 shifted for structures and 3×3 for energies, which are extrapolated from a Gaussian smearing of 0.2 eV. Each energy had a search for lower electronic states. rev-vdW-DF2's also tested for a magnet, and the other methods have spin only where it found one. In a bond or a structure the slab's atoms are marked (s) and the layer's (l), and z is from the slab's highest atom under the layer alone. Atoms count as bonded within 1.22 times the sum of their covalent radii plus 0.1 Å, and hollows of different stacking aren't told apart. Wavenumbers are with the slab held still, so by the reduced mass the stretch of a bond to one of its atoms is too low, by up to about half where that atom is much the lighter. The layer is held still too, so the stretch of a heavy atom's bond to one of its light atoms can be several times too low. The layer's copies are spectators, and whatever the equation names is added to them. Every structure has that same count, which stay whole on the slab but are arranged anew, and its energy is taken against the layer alone, as its own search arranged it, which needn't be the lowest way. What is added can squeeze the spectators into the rest of a small cell, which can cost more than on a wide face at this coverage. Only a metal atom that is added, bare or in a complex, may bond to spectators, and not if one of its ligands is their like. Any other bond to one counts as another species, and so as another step. Whether such a layer would form, or last at a process's temperature, isn't tested here.", "the_layer_alone_in_rev-vdW-DF2": {"copies_by_their_bonds": {"C to 1 Mo (×2); C to 2 Mo; O to 2 Mo (×2)": 3, "C to 2 Mo (×3); O to 2 Mo; O to 3 Mo": 1}}, "known_errors": ["Against 9 binding energies of H, O and small molecules on Ru, Rh and Ir, derived from measurements, the mean absolute error was 0.33 eV (29% of the mean size) in rev-vdW-DF2, 0.49 (43%) in r²SCAN+rVV10, 0.33 (29%) in optB88-vdW and 0.29 (25%) in RPBE. In rev-vdW-DF2, all of them were too strong. RPBE's error is mostly that of NH₃ and two alkanes, which it binds too weakly or not at all. In rev-vdW-DF2, 7 differences between them of over 0.2 eV (0.61 on average) were 25% off, and 100% had the right sign. So rev-vdW-DF2 missed our pass mark (0.2 eV and 25%, with differences under 50% off and 85% right in sign). Trends between faces are barely tested. No measured case had a halogen, a precursor or a large ligand, or was on Mo or a compound.", "That check is of clean faces. Among spectators only two values were checked, water's binding among O on Ru and CO's barrier to burning among O on Rh (with 0.44 of a layer, against the measured 0.5), and the mean absolute error was 0.18 eV (20% of the mean size) in rev-vdW-DF2, 0.33 (37%) in r²SCAN+rVV10, 0.18 (21%) in optB88-vdW and 0.27 (30%) in RPBE. These are too few for a pass.", "A lower arrangement may exist. A fragment that is no step's reactant has seldom had such a start.", "Of 161 random states and tops on covered faces, a search twice as long from another seed found one lower by over 0.1 eV for 29 (18%), by 1.12 eV at most, and only a higher one for 25. It found one for 1 of the 2 that had none.", "In 14 random cases with no spin in the narrower cells, VASP's r²SCAN+rVV10 gave the saddles' heights over their two ends within 0.008 eV of this program's on average (1.0% of their mean size), and 0.04 eV at worst."], "search": "The learned potential PET-MAD relaxed 69 starts, and then 32 changes to the lowest. Some were set aside, as a spectator broke up (5 starts); it bonded to a spectator (1 start). Another learned potential relaxed the lowest again. DFT relaxed 5 of the proposed structures.", "reaction": "0.5 H2(g) → H*", "its_energy_eV": {"covered": {"rev-vdW-DF2": -0.67, "r²SCAN+rVV10": -0.89, "optB88-vdW": -0.51, "RPBE": -0.41, "range": "0.48 eV, 77% of their mean size (0.38 eV without RPBE)", "signs": "agree"}, "clean": {"rev-vdW-DF2": -0.7, "r²SCAN+rVV10": -0.81, "optB88-vdW": -0.67, "RPBE": -0.58}}, "rise_from_the_clean_face_eV": {"rev-vdW-DF2": 0.04, "r²SCAN+rVV10": -0.07, "optB88-vdW": 0.16, "RPBE": 0.17, "range": "0.24 eV, 218% of their mean size (0.23 eV without RPBE)", "signs": "differ"}, "in_rev-vdW-DF2": {"bonded": "H to 3 Mo", "bonded_on_the_clean_face": "H to 3 Mo", "bonds_to_the_slab_Å": {"H1–Mo(s)": [1.89, 2.04, 2.06]}, "bader_charge_e": -0.44, "work_function_eV": {"the_layer_alone": 3.74, "with_it": 3.68}, "wavenumbers_cm-1": "704 793 1339", "to_the_nearest_spectators_Å": ["H1–H(l) 2.18", "H1–O(l) 3.08", "H1–H(l) 3.55"], "structure_Å": "H1 0.00 0.00 1.02; Mo(s) -0.35 -1.72 -0.03; Mo(s) -1.22 0.88 -0.13; Mo(s) 1.49 0.89 -0.08; H(l) 0.61 -0.65 3.00; O(l) 2.88 0.91 1.64; H(l) -2.67 -1.38 2.91"}, "notes": ["Some of the clean face's values are from a cell of another width."], "run_times": ["a search for a fragment's layers with the learned potential PET-MAD (212 atoms): 4,289 s on 16 vCPUs (AMD EPYC).", "anneals by molecular dynamics, and relaxations with a learned potential, and not DFT (156 atoms): 136 s on one shared H100.", "relaxations with a learned potential, and not DFT, 2 runs (156 to 157 atoms): 3 s each on one shared H100.", "rev-vdW-DF2 relaxation of a slab in our DFT code, 10 runs (156 to 157 atoms): 257 to 1,132 s each on 16 vCPUs (AMD EPYC, Intel Xeon).", "a run of our DFT code that needed more memory, 3 runs (156 to 157 atoms): 304 to 345 s each on 16 vCPUs (AMD EPYC).", "rev-vdW-DF2 single point on a slab in our DFT code, with a search for lower electronic states, 3 runs (156 to 157 atoms): 426 to 941 s each on 32 vCPUs (AMD EPYC, Intel Xeon).", "a search for a fragment's poses with the learned potential PET-MAD (101 atoms): 42 s on 16 vCPUs (AMD EPYC).", "a search for a fragment's poses among spectators with the learned potential PET-MAD (157 atoms): 894 s on 16 vCPUs (Intel Xeon).", "r²SCAN+rVV10 single point on a slab in our DFT code, with a search for lower electronic states, 2 runs (156 to 157 atoms): 279 to 420 s each on 16 vCPUs (AMD EPYC).", "optB88-vdW single point on a slab in our DFT code, with a search for lower electronic states, 2 runs (156 to 157 atoms): 179 to 649 s each on 16 vCPUs (AMD EPYC, Intel Xeon).", "RPBE single point on a slab in our DFT code, with a search for lower electronic states, 2 runs (156 to 157 atoms): 149 to 294 s each on 16 vCPUs (AMD EPYC, Intel Xeon).", "rev-vdW-DF2 single point on a slab in our DFT code, with a search for lower electronic states (156 atoms): 78 s on 16 vCPUs (AMD EPYC).", "rev-vdW-DF2 force constants of an adsorbate by finite differences in our DFT code (157 atoms): 246 s on 16 vCPUs (AMD EPYC)."]}